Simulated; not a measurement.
{"formula": "MgZnTe2", "space_group": "P-4m2", "property": "point defect", "of": {"defect": "Li on Mg's site"}, "method": {"name": "HSE06 supercell at one k-point, with the atoms held where r²SCAN+rVV10 left them after a search in PBEsol, and corrected for its size", "program": "VASP 6.6.1, with our DFT code for the band gap and the permittivities, and pydefect 0.10.1 for the correction", "known_error": "Only two deep acceptors' levels were checked, which were 0.06 and 0.13 eV deeper than measured; it binds localised holes less deeply than our study in r²SCAN, by up to 2 eV in the widest gaps."}, "notes": ["Charges from +3 to −1 were calculated, in a supercell of 48 atoms whose images lie 11.7 Å apart. There, at one mean-value k-point, away from Γ, VASP relaxed 14 defect structures with PBEsol, and then, with r²SCAN+rVV10, the best at each charge that the defect held. A relaxation stops, often at its first step in the second functional, once it is predicted to gain under 4 meV more in the first or 8 meV in the second, and that gain is counted. One that runs out of steps may have up to 50 meV left. The size correction (after Kumagai and Oba) uses a static permittivity of 8.6 to 8.8 by axis.", "Only the nearest neighbours are listed, so longer bonds may be left out.", "The remaining notes are on the crystal's structure and ground state.", "The gap in r²SCAN+rVV10 is typically 20 to 30% too narrow, by our tests.", "With spin–orbit coupling a gap in r²SCAN+rVV10 is usually too narrow, so it needn't be nearer the real one than the gap without."], "caution": "Some of these results are doubtful; see the notes after them.", "structure": {"cell": {"a": 4.409, "c": 6.319}, "sites": [["Mg", "1a", 0, 0, 0], ["Zn", "1c", 0.5, 0.5, 0.5], ["Te", "2g", 0, 0.5, 0.2651]], "relaxed_in": "r²SCAN+rVV10", "starting_structure": "a calculated one, made by putting other elements into a structure from the Materials Project or the Crystallography Open Database and relaxing it with the learned potential PET-OMat"}, "values": {"host_band_gap_eV": 2.54, "stable_charges": [0, -1], "further_charges_may_be_stable": true, "transition_levels": [{"charges": "0/-1", "above_valence_band_eV": null, "below_conduction_band_eV": null}]}, "ground_state": {"method": "r²SCAN+rVV10", "program": "our DFT code", "energy_above_hull_meV_per_atom": 21, "magnetic_order": "none"}, "notes_on_the_results": {"notes": ["VASP then ran HSE06 on three of the defect's structures and on the perfect cell, with the atoms held. Those are the states that were stable in r²SCAN or might become so, and the hybrid hasn't tested any other charge. The valence-band top is the perfect cell's highest level, moved by r²SCAN's step from its k-point to the true top, and the gap of 2.5 eV is HSE06's by our DFT code. These values leave out spin–orbit coupling, which narrows the ground state's gap by 0.26 eV.", "As the Fermi level rises through the gap, the defect's charge goes from 0 to −1. (0/−1) isn't settled: at a charge of 0, the study in r²SCAN, with self-interaction taken out, traps its hole, and the hybrid binds it less than that study does, and by under 0.6 eV if at all, on a structure from that study. It isn't known whether the defect can turn positive.", "Counting from the valence-band top, the study from r²SCAN+rVV10's energies, in the same gap, has (0/−1) at 0.38 eV. That study's energy at a charge of 0 isn't plain r²SCAN's, whose self-interaction tends to spread a carrier. The trapped hole's energy is taken from its orbital, as calculated in the same structure without that carrier.", "At a charge of −1, it has 4 Te at 2.69 Å, where Mg had 4 Te at 2.77 Å.", "With self-interaction taken out, the study in r²SCAN traps a hole 0.38 eV from the valence-band top, at a charge of 0. Methods can differ by half an eV or more on such a carrier, even on one structure.", "These further numbers aren't settled. A state at a charge of 0 isn't counted, since a carrier is bound less than in r²SCAN with its self-interaction taken out. If it is counted, then by HSE06's own states, at 0 and −1, (0/−1) lies 0.20 eV above the valence-band top. The energy of so spread a hole depends on the cell. At its one k-point, the perfect crystal's highest filled level lies 0.27 eV below the valence-band top, and the hole gains up to 0.09 eV by exchange with itself.", "No starting structure put a second hole into the first one's distortion, so a state with two may lie lower than any here, which would deepen its level or add one.", "HSE06 often makes so wide a gap too narrow, by a few tenths of an eV or, in the widest, by over 2 eV, so levels may lie further from one edge or both than is given, and one just inside the true gap may be missed.", "The remaining notes are on the crystal's structure and ground state.", "Another structure of this formula, one from Alexandria in space group I-42d, lies 6 meV per atom below the crystal."]}, "run_times": {"this_property": ["Our DFT code, r²SCAN single point, 2 runs (4 atoms): 5 s (72 k-points) and 7 s (294 k-points) on 4 vCPUs (AMD EPYC).", "Our DFT code, r²SCAN single point with band energies, 2 runs (4 atoms, 72 k-points): 5 s (bands at 10 k-points) and 9 s (bands at 63 k-points) on 4 vCPUs (AMD EPYC).", "Our DFT code, HSE06 single point with band energies (4 atoms, 72 k-points, bands at 2 k-points): 29 s on 16 vCPUs (AMD EPYC).", "Our DFT code, r²SCAN single point with band energies (4 atoms, 245 k-points, bands at 4 k-points): 4 s on 4 vCPUs (Intel Xeon 6975P-C).", "Our DFT code, r²SCAN DFPT Γ-point phonons, permittivity and Born charges with their ground state (4 atoms, 108 k-points, 256-point k-mesh for the density and further k-points of its own for the field's response): 42 s on 4 vCPUs (Intel Xeon 6975P-C).", "pydefect, finite-size charge corrections, 21 runs: 2 to 3 s each on 4 vCPUs, summing to 51 s.", "Its runs, timed or not, include those on the perfect crystal, and the semilocal search for the defect's structures."]}}